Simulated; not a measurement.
{"formula": "CuIn3Ga3Ge2", "space_group": "P-62m", "property": "Bader charges", "method": {"name": "r²SCAN, with Bader's analysis of the density", "program": "our DFT code", "known_error": "In our tests on over 100 crystals, our DFT code's and VASP's mean charges of an element differed by 0.01 e in the median, and by about 0.3 e at most, in perchlorates, where our DFT code's match a calculation with all the electrons."}, "notes": ["A Bader charge is not an oxidation state: in a salt it's usually smaller, and in an alloy it also counts how the atoms share the space.", "Our own script averages the atoms' charges, and gives any maximum of the density on a bond between two like atoms of a non-metal or metalloid to those atoms.", "Electrons between the atoms, as in an electride, count as an atom's unless the density has a maximum there."], "values": {"mean_charges_e": {"Cu": -0.41, "In": 0.39, "Ga": 0.1, "Ge": -0.53}, "mean_basin_volumes_Å3": {"Cu": 15.6, "In": 21.7, "Ga": 17.9, "Ge": 22.4}}, "structure": {"cell": {"a": 7.087, "c": 4.118}, "sites": [["Cu", "1a", 0, 0, 0], ["In", "3f", 0.3864, 0, 0], ["Ga", "3g", 0.7625, 0, 0.5], ["Ge", "2d", "1/3", "2/3", 0.5]], "relaxed_in": "r²SCAN", "starting_structure": "a calculated one from the Alexandria database"}, "ground_state": {"method": "r²SCAN", "program": "our DFT code", "energy_above_hull_meV_per_atom": 139, "magnetic_order": "none"}, "run_times": {"this_property": ["Our DFT code, r²SCAN single point with Bader charges (9 atoms, 588 k-points): 60 s on 4 vCPUs (Intel Xeon)."]}}